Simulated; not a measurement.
{"formula": "Ta6VRu5", "space_group": "Cmmm", "property": "relaxed structure and formation energy", "method": {"name": "r²SCAN", "program": "our DFT code", "known_error": "On alloys and other crystals with few anions or none in our tests, it missed measured formation enthalpies by 0.05 eV per atom and volumes by 1.5% on average. Its competing phases and elements may have used any of our builds. Put on one zero, their energies agreed within 0.13 meV per atom in nine of ten, but about one magnetic run in fifty ended in another state."}, "notes": ["A learned potential took the relaxation's first steps, and DFT finished it. No distortion of lower symmetry was looked for, except any that an order of spins or orbitals brings, so the crystal may be unstable against one.", "The values with spin–orbit coupling rest on a further run, with no atom moved and the spins started along c. All the others leave it out. In our tests on six compounds, our DFT code and VASP differed by 0.01 eV per atom on average in the coupling's effect on the formation energy.", "The hull is built from a list of measured and predicted phases of these elements, in the same method. Most of those were relaxed by a learned potential and then loosely by DFT, which in a few left the potential's cell as it was.", "In our tests the cohesive energies of 22 transition metals missed by 0.4 eV per atom on average, and a compound carries its elements' errors in proportion.", "The states at the Fermi level are averaged over about 0.1 eV.", "A label such as Ta1 counts that element's sites, in the structure's order.", "The formation energy is relative to bcc Ta, bcc V and hcp Ru.", "Our list of phases has no other structure of this formula, so none was compared."], "caution": "Some of these results are doubtful; see the notes after them.", "structure": {"cell": {"a": 4.425, "b": 13.309, "c": 6.36}, "sites": [["Ta", "4k", 0, 0, 0.2443], ["Ta", "8n", 0, 0.3368, 0.2461], ["V", "2b", 0.5, 0, 0], ["Ru", "2c", 0.5, 0, 0.5], ["Ru", "4i", 0, 0.1694, 0], ["Ru", "4j", 0, 0.168, 0.5]], "relaxed_in": "r²SCAN", "before_relaxation": {"source": "a calculated one from the Alexandria database", "space_group": "Cmmm", "cell": {"a": 4.426, "b": 13.332, "c": 6.477}, "sites": [["Ta", "4k", 0, 0, 0.2439], ["Ta", "8n", 0, 0.3361, 0.2463], ["V", "2b", 0.5, 0, 0], ["Ru", "2c", 0.5, 0, 0.5], ["Ru", "4i", 0, 0.1691, 0], ["Ru", "4j", 0, 0.1676, 0.5]]}}, "values": {"formation_energy_eV_per_atom": -0.386, "energy_above_hull_meV_per_atom": 25, "cohesive_energy_eV_per_atom": 7.38, "band_gap_eV": 0.0, "states_at_fermi_level_per_eV_per_atom": 0.66, "unenhanced_sommerfeld_coefficient_mJ_per_K2_per_mol_of_atoms": 1.56, "density_g_per_cm3": 14.56, "volume_Å3_per_atom": 15.61, "magnetic_order": "ferromagnetic", "kind_of_order_is_decided_in_this_method": false, "net_moment_μB_per_formula_unit": 0.5, "formation_energy_with_spin_orbit_eV_per_atom": -0.397, "band_gap_with_spin_orbit_eV": 0.0, "dimensions_of_bonding": 3, "is_polar": false, "nearest_neighbours_Å": {"Ta–V": 2.68, "Ta–Ru": 2.71}, "neighbours": {"Ta1": "2 V at 2.70 Å, 6 Ru (2 at 2.74, 2 at 2.75 and 2 at 2.77 Å) and 6 Ta (4 at 3.10, 1 at 3.11 and 1 at 3.25 Å)", "Ta2": "1 V at 2.68 Å, 7 Ru at 2.71 to 2.77 Å and 6 Ta at 3.10 to 3.23 Å", "V": "8 Ta (4 at 2.68 and 4 at 2.70 Å) and 6 Ru (4 at 3.16 and 2 at 3.18 Å)", "Ru1": "8 Ta (4 at 2.71 and 4 at 2.75 Å), 4 Ru at 3.15 Å and 2 V at 3.18 Å", "Ru2": "8 Ta (4 at 2.71, 2 at 2.72 and 2 at 2.74 Å), 4 Ru (2 at 3.08 and 2 at 3.18 Å) and 2 V at 3.16 Å", "Ru3": "8 Ta (4 at 2.74 and 4 at 2.77 Å) and 6 Ru (2 at 3.11, 2 at 3.15 and 2 at 3.18 Å)"}, "lowest_mixture_of_other_formulas": [{"formula": "TaRu", "space_group": "P2/m", "share_of_atoms": 0.5, "formation_energy_eV_per_atom": -0.429, "structure_is_from": "our own calculations"}, {"formula": "Ta3VRu2", "space_group": "Cmmm", "share_of_atoms": 0.5, "formation_energy_eV_per_atom": -0.393, "structure_is_from": "our own calculations"}], "energy_above_that_mixture_meV_per_atom": 25}, "notes_on_the_results": {"notes": ["The relaxed crystal is itself among the listed phases, one from Alexandria.", "The magnetic order is undecided, since the lowest states are too close to rank with confidence. DFT often gives a metal weak moments that the real one lacks, so this one's may not be real.", "Its states at the Fermi level have no value with spin–orbit coupling, since the ground state and the further runs with it and without it don't all have the same net moment, which may or may not be the coupling's doing."]}, "run_times": {"relaxation_and_ground_state": ["The learned potential PET-OMat, first guess at the structure, which DFT may not use (12 atoms): 7 s on 4 vCPUs (AMD EPYC).", "Our DFT code, r²SCAN single point, 8 runs (12 atoms): from 7 s (162 k-points, light settings) to 56 s (162 k-points, spin-polarised, light settings) on 4 vCPUs (AMD EPYC), summing to 3.2 min.", "Our DFT code, r²SCAN single point, 13 runs (spin-polarised): from 9 s (24 atoms, 81 k-points, light settings) to 99 s (24 atoms, 96 k-points, light settings) on 16 vCPUs (AMD EPYC), summing to 9.2 min.", "Our DFT code, r²SCAN relaxation, 2 runs (12 atoms): 14 s (192 k-points, 7 steps) and 16 s (480 k-points, 4 steps) on 16 vCPUs (AMD EPYC).", "Our DFT code, r²SCAN single point with band energies (12 atoms, 480 k-points, bands at 214 k-points, spin-polarised): 36 s on 16 vCPUs (AMD EPYC).", "Our DFT code, r²SCAN single point with density of states, 2 runs (12 atoms, 135 k-points, 1,080-point k-mesh for the density of states, spin-polarised): 22 to 24 s each on 16 vCPUs (AMD EPYC).", "Our DFT code, r²SCAN+SOC single point with density of states (12 atoms, 135 k-points, 1,080-point k-mesh for the density of states): 78 s on 16 vCPUs (AMD EPYC).", "Together these used 3.5 vCPU-hours."]}}